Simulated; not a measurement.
{"film": "amorphous In–Ga oxide (In:Ga = 2:1)", "defect": "one added H", "method": "Plane-wave PAW DFT in VASP 6.6.1, with the potentials In_d, Ga_d_GW, Zn, O and H, at 450 eV, in a periodic amorphous cell of about 72 metal atoms, made self-consistent at the one k-point (¼, ¼, ¼). Each run begins with a rough one in PBEsol, which in a charged cell gives a BRMIX warning, as it starts from neutral atoms. Every run is a single point at a structure that r²SCAN relaxed in our DFT code, in a cell that a learned potential had quenched. A defect's structure is a minimum from a search about one site. It needn't be the lowest there, nor its charge the stable one. The cell has one defect for about 100 O, and a uniform background cancels any charge. Its O are matched to the perfect film's by the least movement, which also names any vacant site, and a distance from the defect is from the nearest of that site and its H. r²SCAN and LAK are meta-GGAs, and HSE06 is a screened hybrid. A shift is a core electron's binding energy, as XPS sees it, less its element's mean in the perfect cell. An initial-state shift has no hole, and is that of the depth of r²SCAN's 1s level, for the metals too. A shift with the hole comes from the cost in total energy of taking an electron from one atom's O 1s, In 3d, Ga 2p or Zn 2p shell and out of the cell, while the valence electrons relax, without spin, and the atoms and the other core electrons are held. That cost less the 1s level's depth is set against its mean over eight O, or two atoms of that metal, drawn at random from the perfect cell, and the difference is added to the initial-state shift. A defect's cell is aligned with the perfect one on the levels of the half of the atoms that lie furthest from the defect. The atoms described are any hydroxyl's O, the nearest metal to any H on metal and, where electrons are trapped, the nearby metal or pair of metals whose spheres gain most s electrons in r²SCAN. Beside an H, those must also match the metals that hold the electrons in our DFT code. If that leaves no O or no metal, the most changed one is added, which is that within 4 Å whose 1s level the defect moves most, up or down. In, Ga and Zn count as bonded to O within 2.65, 2.35 and 2.5 Å, and to H within 2.45, 2.2 and 2.25, and H to O within 1.3.", "film's_making": "The film is modelled by 8 cubic, periodic and stoichiometric cells of 180 atoms, with no surface and no hydrogen of their own. A learned potential cooled each from a melt, at 10 K/ps from 1,900 to 700 K, at no pressure. r²SCAN relaxed the cells to zero pressure, though a cube keeps a shear stress of about 1 GPa, and aged them: it put a vacancy (neutral, and +2) or a proton at each O, or a hydride beside each metal atom, relaxed, undid that and relaxed again, and kept any form that was over 0.04 eV lower with no O–O or metal–metal bond. A wider search can still find lower ones. A sputtered or ALD film isn't made so, and its structure may differ.", "known_errors": "An initial-state shift can have the wrong sign beside a defect: in our first 450 or so defects, r²SCAN's hole added 0.4 to 1.0 eV at a hydroxyl, and took 0.3 to 1.0 eV from a metal with trapped electrons, 0.2 ± 0.1 from a hydride's metal and 0.1 ± 0.2 from an O beside a vacancy. Beside a charged defect that was alone, with no free carriers, the shifts would be roughly 0.2 eV higher for each positive charge and lower for each negative one, which can be 100% of them, and that isn't added. The few drawn atoms leave the zero of the shifts with a hole unsure by about 0.04 eV, or 8% of a shift of 0.5 eV. In five defects' cells, a cutoff of 600 eV or four k-points moved r²SCAN's shifts by at most 0.01 eV, or 2% of their mean size. Between gases, such shifts were within about 5% of those of PySCF with all electrons, though each metal had only two or three gases. No larger cell was tried, and no second code has repeated a film.", "lab_check": "Against hydroxyls' measured O 1s shifts in eight crystalline hydroxides and oxyhydroxides, r²SCAN's were 14% (0.16 eV) off on average, mostly too small, which passes our bar of 25%. LAK's and HSE06's were 12% off. In amorphous InGaZnO₄, ZnGa₂O₄ and ZnAl₂O₄, seven separations of O 1s from a metal's line, less the same in that metal's own oxide, were 92% (0.23 eV) off in r²SCAN, which misses that bar, though the sources themselves scatter by 0.1 to 0.3 eV. The shifts of metal–metal bonds in GaSe and InSe had the right sign and were 33% too small, but are too few for a test. No shift at a vacancy or a hydride was checked.", "series": "XPS shifts: added H atoms in amorphous In–Ga oxide (In:Ga = 2:1)", "cell": {"name": "cell 6, site 115", "atoms_with_no_defect": "In48 Ga24 O108", "side_Å": 13.28, "film's_density_g/cm³": 6.44}, "charge": "+1", "hydrogen_is": "a hydroxyl", "atoms_within_4_Å_of_the_defect_or_described_below,_by_their_numbers_in_this_cell,_xyz_in_Å": "H 180: 0.00 0.00 0.00; O 104: -0.48 -0.85 -0.17; O 172: 0.21 1.75 0.53; Ga 59: -0.34 -0.99 -2.13; O 151: 0.10 0.99 -2.21; In 17: -1.04 1.06 2.17; Ga 61: -0.29 2.42 -1.15; In 25: 0.22 -2.25 1.48; O 115: 1.88 -1.00 1.70; Ga 57: -2.67 -0.37 -0.57; O 76: -2.71 0.85 0.83; O 87: -1.19 -1.11 2.77; In 19: 2.16 1.90 1.47; O 94: -2.15 -0.66 -2.35; O 112: 0.95 1.12 3.03; O 158: 1.21 -1.07 -3.10; O 106: 3.32 -1.45 -0.73; O 113: -2.11 2.82 -1.16; O 93: -0.66 -3.04 -2.06; O 178: -3.15 -2.03 0.06; Ga 54: 1.62 0.92 -3.29; O 142: 1.09 -3.70 0.18; O 135: 3.07 1.34 -2.11", "atoms": [{"line": "O 1s of atom 104", "is": "a hydroxyl's O", "neighbours_(and_how_many_O_each_metal_has)": "Ga at 1.96 Å (5 O), Ga at 2.28 Å (5 O), In at 2.28 Å (6 O); H at 0.990 Å", "from_the_defect_Å": 0.99, "in_the_perfect_film": "Ga at 1.89 Å (5 O), Ga at 1.98 Å (5 O), In at 2.12 Å (5 O)", "moved_from_there_Å": 0.21, "initial-state_shift_in_r²SCAN_eV": 1.25, "of_which_the_change_from_the_perfect_film_eV": 1.41, "shift_with_the_hole_eV": {"r²SCAN": 1.93, "LAK": 2.08, "HSE06": 1.95}}, {"line": "Ga 2p of atom 57", "is": "the most changed metal within 4 Å", "neighbours": "O at 1.83, 1.86, 1.88, 1.98 and 2.28 Å; nearest metal Ga at 2.88 Å", "from_the_defect_Å": 2.76, "in_the_perfect_film": "O at 1.84, 1.89, 1.91, 1.98 and 2.08 Å; nearest metal Ga at 2.73 Å", "moved_from_there_Å": 0.16, "initial-state_shift_in_r²SCAN_eV": 0.32, "of_which_the_change_from_the_perfect_film_eV": 0.42, "shift_with_the_hole_eV": {"r²SCAN": 0.32, "LAK": 0.35, "HSE06": 0.32}}], "other_atoms_within_4_Å": {"columns": "the atom (and its neighbours), its distance from the defect in Å, its initial-state shift in r²SCAN, and the change in that from the perfect film, in eV", "rows": ["O 172 (In2Ga) 1.84 0.16 0.30", "Ga 59 (5 O) 2.37 0.18 0.34", "O 151 (Ga3) 2.42 -0.44 0.04", "In 17 (6 O) 2.63 0.30 0.04", "Ga 61 (4 O) 2.69 -0.03 0.21", "In 25 (6 O, was 5 O) 2.70 0.24 0.28", "O 115 (In3) 2.72 0.06 0.17", "O 76 (InGa2) 2.96 0.63 0.19", "O 87 (In3Ga) 3.21 0.28 0.10", "In 19 (5 O) 3.22 0.29 0.06", "O 94 (InGa2) 3.25 0.05 0.29", "O 112 (In4) 3.36 0.07 0.07", "O 158 (InGa2) 3.50 0.02 0.08", "O 106 (In2Ga) 3.70 -0.01 0.04", "O 113 (InGa2) 3.71 0.24 0.11", "O 93 (Ga3) 3.73 0.42 0.29", "O 178 (In2Ga) 3.75 -0.18 0.20", "Ga 54 (5 O) 3.78 -0.17 0.01", "O 142 (In2Ga) 3.87 0.12 0.10", "O 135 (InGa2) 3.96 -0.08 0.01"]}, "initial-state_shifts_in_r²SCAN_of_the_cell's_107_O_other_than_a_hydroxyl's": {"mean_change_from_the_perfect_film_of_the_14_within_4_Å_eV": 0.14, "greatest_eV": {"here": 0.83, "at_the_same_sites_in_the_perfect_film": 0.8}, "number_over_+0.8_eV": {"here": 1, "at_the_same_sites_in_the_perfect_film": 0}}, "rough_addition_to_the_shifts_beside_the_defect_if_it_were_alone,_with_no_background_or_free_carriers,_as_a_point_charge_in_the_film's_calculated_static_permittivity_eV": 0.17, "mean_seconds_for_one_hole_on_16_vCPUs,_with_the_last_two_starting_from_r²SCAN's_orbitals": {"the start in PBEsol": 314, "r²SCAN": 499, "LAK": 690, "HSE06": 2943}, "run_times": ["r²SCAN ground state, with core levels and field gradients, in VASP, 2 runs (180 to 181 atoms): 545 to 1,320 s each on 16 vCPUs (AMD EPYC, Intel Xeon).", "single points with a core hole in r²SCAN, then LAK, then HSE06, in VASP, 2 runs (181 atoms): 4,170 to 4,727 s each on 16 vCPUs (AMD EPYC).", "LAK ground state, with core levels and field gradients, in VASP (181 atoms): 1,115 s on 16 vCPUs (Intel Xeon).", "HSE06 ground state, with core levels and field gradients, in VASP (181 atoms): 2,505 s on 16 vCPUs (Intel Xeon)."]}